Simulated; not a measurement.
{"formula": "Ni5SnSi", "space_group": "P4/mmm", "property": "electric field gradients and quadrupole couplings", "method": {"name": "r²SCAN", "program": "our DFT code", "known_error": "In our tests on 74 crystals, 83 quadrupole couplings of various elements lay typically 10% from the measured ones, and within 25% four times in five, though small ones can be far off."}, "notes": ["The gradients are for atoms at rest. Vzz is the tensor's principal value of largest size. A coupling is the size of eQVzz/h, for the isotope's tabulated quadrupole moment Q (Stone, IAEA, INDC(NDS)-0833, 2021). A site's number counts its element's sites in the structure's order.", "Spin–orbit coupling is left out, which can move the gradients at and beside Sn. In our tests it moved some heavy elements' by next to nothing, and Bi's in Bi₂Se₃ by over half."], "caution": "Some of these results are doubtful; see the notes after them.", "structure": {"cell": {"a": 3.703, "c": 6.303}, "sites": [["Ni", "1a", 0, 0, 0], ["Ni", "4i", 0, 0.5, 0.2926], ["Sn", "1c", 0.5, 0.5, 0], ["Si", "1b", 0, 0, 0.5]], "relaxed_in": "r²SCAN", "starting_structure": "a calculated one from the Alexandria database"}, "values": {"sites": {"Ni1": {"Vzz_1e21_V_per_m2": -3.12, "asymmetry": 0.0, "Vzz_axis": "along c", "isotope": "61Ni", "quadrupole_coupling_size_MHz": 12.2, "highest_NQR_line_MHz": 6.11}, "Ni2": {"Vzz_1e21_V_per_m2": 1.44, "asymmetry": 0.72, "Vzz_axis": "at right angles to c", "isotope": "61Ni", "quadrupole_coupling_size_MHz": 5.66, "highest_NQR_line_MHz": 3.06}, "Sn": {"Vzz_1e21_V_per_m2": -2.06, "asymmetry": 0.0}, "Si": {"Vzz_1e21_V_per_m2": 0.88, "asymmetry": 0.0}}}, "ground_state": {"method": "r²SCAN", "program": "our DFT code", "energy_above_hull_meV_per_atom": 54, "magnetic_order": "none"}, "notes_on_the_results": {"notes": ["By Löwdin's projections, Ni1's d orbitals hold 8.95 electrons, and dxy + dx²−y² − (dxz + dyz)/2 − dz² is −0.02, with z along the axis of Vzz; Ni2's d orbitals hold 8.93 electrons, and dxy + dx²−y² − (dxz + dyz)/2 − dz² is −0.05, with z along the axis of Vzz. These counts move charge from anions to cations, so they compare only between sites with like neighbours, and to about 0.03 electron. A positive imbalance makes Vzz more positive, but uneven p orbitals, which aren't counted, often outweigh it.", "The gradient at Ni1 and Ni2 is less sure than the known error says. In our repeats of gradients over 0.3 × 10²¹ V/m² that passed our other checks, our DFT code's and VASP's sizes differed by over a quarter at 17 of 48 sites of Ni and 12 of 44 of Ir, against 4% of all others.", "At Sn and Si, a coarser mesh of k-points may change the gradient by up to a quarter, or by 0.04 × 10²¹ V/m² where it is small."]}, "run_times": {"this_property": ["Our DFT code, r²SCAN single point with electric field gradients (7 atoms, 4,356 k-points): 15 s on 16 vCPUs (AMD EPYC).", "Our DFT code, r²SCAN single point with electric field gradients (7 atoms, 2,016 k-points): 30 s on 4 vCPUs (AMD EPYC).", "Our DFT code, r²SCAN single point (7 atoms, 980 k-points): 24 s on 4 vCPUs (AMD EPYC).", "Together these used 7.6 vCPU-minutes."]}}